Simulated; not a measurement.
{"formula": "Ba2CuZnO4", "space_group": "P4/mmm", "property": "refractive index and optical absorption", "method": {"name": "r²SCAN by independent particles, moved to HSE06's gap, without excitons, local fields, phonons or spin–orbit coupling", "program": "dft", "known_error": "We have no test on magnets, and in our tests on 54 other crystals with direct gaps over 1.2 eV, it missed the refractive index measured below the gap by 3% on average."}, "notes": ["The onsets share the error of HSE06's gap. In our tests on nine magnetic oxides of copper, HSE06's gap was always wider than the measured one, by 1.4 eV on average.", "The remaining notes are on the crystal's structure and ground state.", "r²SCAN can choose the wrong magnetic order, or give one to a crystal that really has none."], "caution": "Some of these results are doubtful; see the notes after them.", "structure": {"cell": {"a": 3.884, "c": 9.271}, "sites": [["Ba", "2g", 0, 0, 0.2036], ["Cu", "1c", 0.5, 0.5, 0], ["Zn", "1d", 0.5, 0.5, 0.5], ["O", "2f", 0, 0.5, 0], ["O", "2h", 0.5, 0.5, 0.3117]], "relaxed_in": "r²SCAN", "starting_structure": "a calculated one from the Alexandria database"}, "values": {"refractive_index_at_long_wavelengths": 2.14, "electronic_permittivity": 4.57, "refractive_index_at_589_nm": 2.43, "refractive_index_at_589_nm_by_polarisation": {"across c": 2.58, "along c": 2.1}, "birefringence_at_long_wavelengths": 0.167, "birefringence_at_589_nm": 0.484, "abbe_number": null, "onset_of_direct_absorption_at_1_per_μm_eV": 2.62, "onset_above_band_gap_eV": 0.4, "onset_of_direct_absorption_at_10_per_μm_eV": 2.62, "direct_absorption_at_589_nm_per_μm": 0, "efficiency_of_an_ideal_solar_cell_0.5_μm_thick_by_direct_absorption_percent": 8.4}, "ground_state": {"method": "r²SCAN", "program": "dft", "energy_above_hull_meV_per_atom": 81, "magnetic_order": "antiferromagnetic"}, "notes_on_the_results": {"notes": ["Every transition is moved up by 1.35 eV, which makes the least direct gap 2.62 eV, as in HSE06. The band gap in HSE06 is 2.22 eV, and without phonons nothing is absorbed between the two.", "The transition across r²SCAN's least direct gap is allowed: its Kane energy 2|p|²/m is 1.71 eV, as a mean over polarisations (2.6 across c and 0.00 along c).", "Some polarisation reaches 1 per μm at 2.62 eV, and at 3.18 eV all of them do, a spread of 0.56 eV. By axis, it is first reached at 2.62 eV across c and 3.18 eV along c.", "Up to 10 eV, the mean ε₂, smoothed by 0.1 eV, has 5 peaks, of which the lowest in energy and the most prominent are 8.2 at 2.7 eV, 1.8 at 4.3 eV, 4.0 at 7.5 eV and 4.0 at 9.1 eV.", "The mean index rises by 0.9364 from 656 to 486 nm, for an Abbe number of 1.5, which doesn't count, since the crystal absorbs at or near those wavelengths.", "Sunlight (AM1.5G) offers 10.3 mA/cm² above the band gap of 2.22 eV, of which a film 500 nm thick on a mirror, with no reflection at its front, absorbs 4.8 by direct transitions. With only the radiative loss of a perfect absorber with that gap, a film's efficiency would be 8.4%. With so indirect a gap a real film also absorbs with a phonon's help, as silicon does, and could be far more efficient. That is as uncertain as the absorption near the edge.", "The shift exceeds the gap that it corrects, so the strength of the absorption near the edge is uncertain. Where that absorption is strong, the index is uncertain too, even at long wavelengths. In a magnet one shift for all transitions is crude, and those within an ion's own shell, which colour many such crystals, are missing.", "The remaining notes are on the crystal's structure and ground state.", "Without a U, the gap in r²SCAN of a compound with moments on an open d shell can be several times too narrow."]}, "run_times": {"this_property": ["HSE06 single point with band energies (16 atoms, 32 k-points, bands at 3 k-points, spin-polarised): 35 s on 16 vCPUs (AMD EPYC).", "r²SCAN single point with independent-particle optics (16 atoms, 147 k-points, 152 bands, k·p interpolation between the k-points, spin-polarised): 1.9 min on 4 vCPUs (AMD EPYC).", "r²SCAN single point with independent-particle optics (16 atoms, 147 k-points, 1 k-point for the optics, 42 empty bands, spin-polarised): 70 s on 4 vCPUs (AMD EPYC).", "Together these used 21 vCPU-minutes."]}}